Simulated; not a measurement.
{"formula": "Al7BN8", "space_group": "Cm", "property": "point defect", "of": {"defect": "B on Al's site", "site": ["Al", "2a", 0.5158, 0, 0.004]}, "method": {"name": "HSE06 supercell at one k-point, with the atoms relaxed from where r²SCAN left them after a search in PBEsol, and corrected for its size, with r²SCAN's changes of energy in a larger supercell of 240 atoms", "program": "VASP 6.6.1, with our DFT code for the band gap and the permittivities, and pydefect 0.10.1 for the correction", "known_error": "This sort of defect wasn't checked systematically, but donors' levels deeper than 0.1 eV were 0.3 eV from measured ones on average, and anion vacancies' 0.5 eV; those tests had no larger supercell and no relaxation in the hybrid."}, "notes": ["The remaining notes are on the crystal's structure and ground state.", "The gap in r²SCAN is typically 20 to 30% too narrow, by our tests."], "caution": "Some of these results are doubtful; see the notes after them.", "structure": {"cell": {"a": 9.765, "b": 6.091, "c": 7.182, "beta": 132.7}, "sites": [["Al", "2a", 0, 0, 0], ["Al", "2a", 0.0951, 0, 0.6771], ["Al", "2a", 0.5158, 0, 0.004], ["Al", "4b", 0.2637, 0.2519, 0.5113], ["Al", "4b", 0.3422, 0.2446, 0.1726], ["B", "2a", 0.5887, 0, 0.6741], ["N", "2a", 0.3235, 0, 0.0039], ["N", "2a", 0.4203, 0, 0.6709], ["N", "2a", 0.7938, 0, 0.9766], ["N", "2a", 0.9055, 0, 0.6749], ["N", "4b", 0.0727, 0.2707, 0.5221], ["N", "4b", 0.1504, 0.2458, 0.1743]], "relaxed_in": "r²SCAN", "starting_structure": "an ordered model of a disordered alloy, made by putting other elements into a structure from the Materials Project or the Crystallography Open Database and relaxing it with the learned potential PET-OMat"}, "values": {"host_band_gap_eV": 5.06, "stable_charges": null, "transition_levels": [{"charges": "+2/+1", "above_valence_band_eV": 0.09, "below_conduction_band_eV": 4.97}, {"charges": "+1/0", "above_valence_band_eV": 0.86, "below_conduction_band_eV": 4.19}, {"charges": "0/-2", "above_valence_band_eV": null, "below_conduction_band_eV": null}], "capture_of_a_carrier": {"charge_before": 1, "captures": "electron", "zero_phonon_line_eV": 4.19, "relaxation_energy_eV": 1.18, "mean_phonon_energy_meV": 78, "huang_rhys_factor": 15.1, "classical_barrier_to_nonradiative_capture_eV": 1.93, "emission_peak_if_radiative_eV": 3.02, "emission_width_at_300_K_eV": 0.75}}, "ground_state": {"method": "r²SCAN", "program": "our DFT code", "energy_above_hull_meV_per_atom": 136, "magnetic_order": "none"}, "notes_on_the_results": {"notes": ["Charges from +2 to −2 were calculated, in a supercell of 96 atoms whose images lie 9.8 Å apart. There, at one mean-value k-point, away from Γ, VASP relaxed 112 defect structures with PBEsol, and then, with r²SCAN, the best at each charge that the defect held. A relaxation stops, often at its first step in the second functional, once it is predicted to gain under 4 meV more in the first or 8 meV in the second, and that gain is counted. One that runs out of steps may have up to 50 meV left. The size correction (after Kumagai and Oba) uses a static permittivity of 8.9 to 9.6 by axis. Each of three sites of Al had its own search through the charges. The numbers here are for the site Al3, on which the defect costs least in r²SCAN, to within 0.1 eV, in mid-gap. Of the five sites that Al has, only three were calculated.", "VASP then relaxed the perfect cell and five of the defect's structures in HSE06, on the same lattice. The perfect cell's atoms moved by up to 0.01 Å, which gained 0.01 eV, and the defect's structures were given the same moves beforehand. The valence-band top is the perfect cell's highest level, moved by r²SCAN's step from its k-point to the true top. The gap of 5.06 eV is HSE06's by our DFT code on r²SCAN's structure, less the 0.03 eV by which relaxing narrowed it at the cell's k-point.", "The study in r²SCAN has these doubts. At a charge of −2, but for the move of the conduction-band bottom to HSE06's, electrons are bound hardly more deeply than in the perfect crystal, if at all, and may lie on the host. So that charge isn't counted. Whether a charge more negative than 0 is stable isn't known, since that turns on an energy that this method can't give. The hybrid started only from its structures, so a level beside a charge of −2 isn't settled here either.", "With r²SCAN, VASP also relaxed the states that are stable or nearly so in a larger supercell, of 240 atoms whose images lie 14.4 Å apart, and corrected them likewise. That changed their energies by −0.01 eV at +2, +0.03 eV at +1, −0.02 eV at 0, −0.03 eV at −1 and −0.02 eV at −2. HSE06 wasn't run in that cell, and its energies at those charges are given the same changes.", "As the Fermi level rises through the gap, the defect's charge seems to go from +2 to +1, then 0, then −2. (+2/+1) lies 0.09 eV above the valence-band top and 4.97 eV below the conduction-band bottom. (+1/0) lies 0.86 eV above the valence-band top and 4.19 eV below the conduction-band bottom. (0/−2) isn't settled, and came out 4.82 eV above the valence-band top and 0.24 eV below the conduction-band bottom. It takes more than one electron at once, but there the charge −1 lies 0.08 eV higher, so near that a negative U isn't shown.", "Counting from the valence-band top, the study from r²SCAN's energies, in HSE06's gap of 5.09 eV on r²SCAN's structure, has (+2/+1) at 0.00 eV; (+1/0) at 1.04 eV; (0/−2) at 4.96 eV. Not all of that study's levels are settled.", "At a charge of 0, it has 4 N at 1.63 to 1.70 Å, where Al had 4 N at 1.85 to 1.89 Å. At a charge of +1, with one unpaired electron and 68% of the atoms' spin on one N, it has 4 N at 1.59 to 1.62 Å, where Al had 4 N at 1.85 to 1.89 Å. At a charge of −2, it has 4 N at 1.65 Å, where Al had 4 N at 1.85 to 1.89 Å. At a charge of +2, it has 4 N at 1.52 to 1.72 Å, where Al had 4 N at 1.85 to 1.89 Å, and lies 0.3 Å off the site, and one N atom has moved 1.2 Å off its site.", "The defect's own relaxation in HSE06 gained 0.02 eV at +2, 0.01 eV at +1, 0.01 eV at 0, 0.02 eV at −1 and 0.02 eV at −2.", "At a charge of +1 the defect can capture an electron from the conduction-band bottom, which frees 4.19 eV. The atoms then move, by 3.2 amu^½ Å in mass-weighted distance, and give 1.18 eV to phonons, so the emission peaks at 3.02 eV. Of that relaxation, 0.24 eV is the correction for the cell's size, mostly for the ions' polarisation beyond it. The motion and its forces are only those within the cell. By the forces that set off that motion, the phonons' mean energy is 78 meV, and so the Huang–Rhys factor is 15. That makes the band 0.71 eV wide at half its height in the cold, and 0.75 eV at 300 K. The two states' parabolas cross 1.9 eV up, which is the classical barrier to capture without light. Any error in HSE06's gap passes into these energies. Stiff modes rule the phonons' mean energy, so the Huang–Rhys factor is a lower bound. In our one test, HSE06 put the emission of C in GaN 0.6 eV too low.", "That near the valence-band top, and at so high a charge, (+2/+1) may not lie in the gap at all, given the error of the correction for the cell's size. That near the conduction-band bottom, and at so high a charge, (0/−2) may not lie in the gap at all, given the error of the correction for the cell's size.", "The levels on the other sites are only for information, and are from r²SCAN's energies in the first supercell, counted from HSE06's valence-band top. On Al4 it costs 0.17 eV more in mid-gap, and has (+3/+2) at 0.06 eV; (+2/+1) at 0.98 eV; (+1/0) at 1.23 eV; (0/−1) at 5.02 eV; (−1/−2) at 5.02 eV. On Al5 it costs 0.12 eV more in mid-gap, and has (+2/0) at 1.67 eV; (0/−2) at 4.88 eV.", "An electron that might trap itself beside it wasn't sought. This B has no valence electron left to give once the defect's charge is 0, so at +2 the further holes are on the host's atoms, some of which may have formed a new bond. Only the nearest neighbours are listed, so longer bonds may be left out. An element's sites are numbered in the order in which the structure lists them.", "HSE06 often makes so wide a gap too narrow, by a few tenths of an eV or, in the widest, by over 2 eV, so levels may lie further from one edge or both than is given, and one just inside the true gap may be missed."]}, "run_times": {"this_property": ["Our DFT code, r²SCAN single point (16 atoms, 4×4×4 k-mesh): 10 s on 4 vCPUs (AMD EPYC).", "Our DFT code, HSE06 single point (16 atoms, 32 k-points): 18 s on 16 vCPUs (AMD EPYC).", "Our DFT code, r²SCAN single point with band energies (16 atoms, 108 k-points, bands at 4 k-points): 11 s on 4 vCPUs (AMD EPYC).", "Our DFT code, r²SCAN DFPT Γ-point phonons, permittivity and Born charges with their ground state (16 atoms, 4×4×4 k-mesh, further k-points of its own for the field's response): 24 s on 16 vCPUs (AMD EPYC).", "pydefect, finite-size charge corrections, 131 runs: 1 to 3 s each on 4 vCPUs, summing to 4.5 min.", "Its runs, timed or not, include those on the perfect crystal, and the semilocal search for the defect's structures."]}}